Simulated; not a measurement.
{"formula": "LuPtBi", "space_group": "F-43m", "property": "relaxed structure and ground state", "method": {"name": "LDA", "program": "dft", "in_general": "The crystal is relaxed with density functional theory in a plane-wave PAW code, using LDA, the local density approximation, with spin. DFT starts from a learned potential's guess (PET-MAD or PET-OMat) where that lies near the starting structure, and from the starting structure too where the guess goes far. A few collinear magnetic orders are tried wherever a moment survives, and the relaxation keeps the starting symmetry unless such an order lowers it. All this is at 0 K, for perfectly ordered crystals, without zero-point energy, spin–orbit coupling, a Hubbard U or long-range dispersion forces.", "caveats": ["Its PAW files were made for PBE, and in tests two programs' LDA formation energies typically differed by 0.01 eV per atom, and by 0.02 in oxides."]}, "values": {"volume_Å3_per_atom": 23.09, "density_g_per_cm3": 13.88, "formation_energy_eV_per_atom": -1.011, "band_gap_eV": 0.0, "magnetic_order": "none"}, "structure": {"cell": {"a": 6.519}, "sites": [["Lu", "4a", 0, 0, 0], ["Pt", "4c", 0.25, 0.25, 0.25], ["Bi", "4b", 0.5, 0.5, 0.5]], "relaxed_in": "LDA", "starting_structure": "a calculated one from the Materials Project", "before_relaxation": {"space_group": "F-43m", "cell": {"a": 6.612}, "sites": [["Lu", "4a", 0, 0, 0], ["Pt", "4c", 0.25, 0.25, 0.25], ["Bi", "4b", 0.5, 0.5, 0.5]]}}, "notes_on_the_results": {"notes": ["Relaxed LuPtBi: space group F-43m, 3 atoms in the primitive cell, 23.09 Å³ per atom, 13.88 g/cm³", "Neighbours: Lu has 4 Pt at 2.82 Å and 6 Bi at 3.26 Å. Pt has 4 Lu at 2.82 Å and 4 Bi at 2.82 Å. Bi has 4 Pt at 2.82 Å and 6 Lu at 3.26 Å.", "Formation energy: −1.011 eV per atom, from hcp Lu (space group P6_3/mmc), fcc Pt (space group Fm-3m) and rhombohedral Bi (space group R-3m).", "Magnetism: no moments. No lower state came from starting with parallel spins.", "Band gap (LDA): none, as the valence and conduction bands overlap, by at least 0.12 eV. The density of states at the Fermi level, averaged over about 0.1 eV, is 0.04 per eV per atom."]}, "run_times": {"this_calculation": ["LDA single point, 4 runs (3 atoms): from 5 s (5×5×5 k-mesh, spin-polarised) to 7 s (8×8×8 k-mesh, light settings) on 4 vCPUs (AMD EPYC), summing to 24 s.", "LDA relaxation, 2 runs (3 atoms): 5 s (8×8×8 k-mesh, 4 steps) and 13 s (15×15×15 k-mesh, 3 steps) on 4 vCPUs (AMD EPYC).", "LDA single point with band energies, 4 runs (3 atoms, 9×9×9 k-mesh): from 5 s (bands at 16 k-points) to 14 s (bands at 333 k-points) on 4 vCPUs (AMD EPYC), summing to 36 s.", "Together these used 5.2 vCPU-minutes."]}}